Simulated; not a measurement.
{"series": "The ions of Y(OMe)ₙ, in the gas", "what_changes": "the number of OMe ligands, n", "about": "These values are gathered from the members' own records, and the series may have further members that aren't given here. A pair of members is compared in the methods that have both. The methods disagree on it if two put it in opposite orders, each by more than any stated margin, and it's otherwise too close to tell if one is within that margin. Signs are counted likewise. A percentage is null where the mean size is within the margin. Agreement between methods doesn't show that they're right.", "quantities": [{"quantity": "the vertical ionisation energy, in eV", "methods_and_checks": ["Single points in PySCF, in a triple-zeta basis with diffuse functions (quadruple zeta for CCSD(T)), on ωB97X-D3(BJ) structures, with a shared spin–orbit shift and, unless the value is vertical, zero-point energy. A member may never have been made. The check that follows covers only the members that are marked as within it. On 24 measured vertical ionisation energies of transition metals' compounds (d⁰ and d¹⁰ halides and oxides, metallocenes and two carbonyls), ωB97M-V is off by a mean of 0.22 eV (2.3%), which passes the limit of 5% that was set beforehand, as do its trends."], "members": [{"member": "Y(OMe)", "ωB97M-V": 6.09, "PBE0-D3(BJ)": 5.89, "r²SCAN-D4": 5.67, "B2GP-PLYP-D3(BJ)": 5.98, "CCSD(T)": 6.13}, {"member": "Y(OMe)2", "ωB97M-V": 5.48, "PBE0-D3(BJ)": 5.56, "r²SCAN-D4": 5.49, "B2GP-PLYP-D3(BJ)": 5.53, "CCSD(T)": 5.58}, {"member": "Y(OMe)3", "ωB97M-V": 9.42, "PBE0-D3(BJ)": 8.72, "r²SCAN-D4": 8.25, "B2GP-PLYP-D3(BJ)": 9.09, "CCSD(T)": 9.5}], "agreement": {"margin": 0.05, "all methods": {"on_each_member's_sign": {"agree": 3, "disagree": 0}, "on_each_pair's_order": {"agree": 3, "disagree": 0}}, "PBE0-D3(BJ) against ωB97M-V": {"on_each_member's_sign": {"agree": 3, "disagree": 0}, "on_each_pair's_order": {"agree": 3, "disagree": 0}, "mean_difference": -0.273, "mean_absolute_difference_as_percent_of_the_mean_size": 4.7, "mean_absolute_difference_in_changes_between_members_as_percent_of_their_mean_size": 19.8}, "r²SCAN-D4 against ωB97M-V": {"on_each_member's_sign": {"agree": 3, "disagree": 0}, "on_each_pair's_order": {"agree": 3, "disagree": 0}, "mean_difference": -0.527, "mean_absolute_difference_as_percent_of_the_mean_size": 7.6, "mean_absolute_difference_in_changes_between_members_as_percent_of_their_mean_size": 29.9}, "B2GP-PLYP-D3(BJ) against ωB97M-V": {"on_each_member's_sign": {"agree": 3, "disagree": 0}, "on_each_pair's_order": {"agree": 3, "disagree": 0}, "mean_difference": -0.13, "mean_absolute_difference_as_percent_of_the_mean_size": 2.3, "mean_absolute_difference_in_changes_between_members_as_percent_of_their_mean_size": 9.6}, "CCSD(T) against ωB97M-V": {"on_each_member's_sign": {"agree": 3, "disagree": 0}, "on_each_pair's_order": {"agree": 3, "disagree": 0}, "mean_difference": 0.0733, "mean_absolute_difference_as_percent_of_the_mean_size": 1.0, "mean_absolute_difference_in_changes_between_members_as_percent_of_their_mean_size": 1.5}}}, {"quantity": "the adiabatic ionisation energy, in eV", "methods_and_checks": ["Single points in PySCF, in a triple-zeta basis with diffuse functions (quadruple zeta for CCSD(T)), on ωB97X-D3(BJ) structures, with a shared spin–orbit shift and, unless the value is vertical, zero-point energy. A member may never have been made. Each ion has the lowest form that any start reached. Other isomers weren't searched for, and may lie lower. The check that follows covers only the members that are marked as within it. On 23 measured adiabatic ionisation energies of transition metals' compounds (small oxides, carbonyls, Cp compounds and three monofluorides), ωB97M-V is off by a mean of 0.22 eV (2.9%), which passes the limit of 5% that was set beforehand, as do its trends."], "members": [{"member": "Y(OMe)", "ωB97M-V": 6.05, "PBE0-D3(BJ)": 5.83, "r²SCAN-D4": 5.66, "B2GP-PLYP-D3(BJ)": 5.94, "CCSD(T)": 6.08}, {"member": "Y(OMe)2", "ωB97M-V": 5.41, "PBE0-D3(BJ)": 5.47, "r²SCAN-D4": 5.41, "B2GP-PLYP-D3(BJ)": 5.47, "CCSD(T)": 5.5}, {"member": "Y(OMe)3", "note": "In r²SCAN-D4 the adiabatic ionisation energy is above the vertical one, by up to 0.13 eV in electronic energy, which a method's own lowest structures and states couldn't give. These are single points on ωB97X-D3(BJ)'s, so at least one of the two values is poor there.", "ωB97M-V": 8.71, "PBE0-D3(BJ)": 8.52, "r²SCAN-D4": 8.32, "B2GP-PLYP-D3(BJ)": 8.77, "CCSD(T)": 8.86}], "agreement": {"margin": 0.05, "all methods": {"on_each_member's_sign": {"agree": 3, "disagree": 0}, "on_each_pair's_order": {"agree": 3, "disagree": 0}}, "PBE0-D3(BJ) against ωB97M-V": {"on_each_member's_sign": {"agree": 3, "disagree": 0}, "on_each_pair's_order": {"agree": 3, "disagree": 0}, "mean_difference": -0.117, "mean_absolute_difference_as_percent_of_the_mean_size": 2.3, "mean_absolute_difference_in_changes_between_members_as_percent_of_their_mean_size": 8.5}, "r²SCAN-D4 against ωB97M-V": {"on_each_member's_sign": {"agree": 3, "disagree": 0}, "on_each_pair's_order": {"agree": 3, "disagree": 0}, "mean_difference": -0.26, "mean_absolute_difference_as_percent_of_the_mean_size": 3.9, "mean_absolute_difference_in_changes_between_members_as_percent_of_their_mean_size": 11.8}, "B2GP-PLYP-D3(BJ) against ωB97M-V": {"on_each_member's_sign": {"agree": 3, "disagree": 0}, "on_each_pair's_order": {"agree": 3, "disagree": 0}, "mean_difference": 0.00333, "mean_absolute_difference_as_percent_of_the_mean_size": 1.1, "mean_absolute_difference_in_changes_between_members_as_percent_of_their_mean_size": 5.2}, "CCSD(T) against ωB97M-V": {"on_each_member's_sign": {"agree": 3, "disagree": 0}, "on_each_pair's_order": {"agree": 3, "disagree": 0}, "mean_difference": 0.09, "mean_absolute_difference_as_percent_of_the_mean_size": 1.3, "mean_absolute_difference_in_changes_between_members_as_percent_of_their_mean_size": 3.6}}}, {"quantity": "the adiabatic electron affinity, in eV", "methods_and_checks": ["Single points in PySCF, in a triple-zeta basis with diffuse functions (quadruple zeta for CCSD(T)), on ωB97X-D3(BJ) structures, with a shared spin–orbit shift and, unless the value is vertical, zero-point energy. A member may never have been made. Each ion has the lowest form that any start reached. Other isomers weren't searched for, and may lie lower. The check that follows covers only the members that are marked as within it. On 36 measured adiabatic electron affinities of transition metals' compounds (mostly oxides and carbonyls, with only two halides), ωB97M-V is off by a mean of 0.20 eV (9.8%), which passes the limit of 12% that was set beforehand, as do its trends."], "members": [{"member": "Y(OMe)", "note": "The lowest form found of Y(OMe)⁻ doesn't hold its electron in ωB97M-V."}, {"member": "Y(OMe)2", "ωB97M-V": 0.8, "PBE0-D3(BJ)": 0.7, "r²SCAN-D4": 0.62, "B2GP-PLYP-D3(BJ)": 0.75, "CCSD(T)": 0.94}, {"member": "Y(OMe)3", "ωB97M-V": 0.32, "PBE0-D3(BJ)": 0.51, "r²SCAN-D4": 0.54, "B2GP-PLYP-D3(BJ)": 0.42, "CCSD(T)": 0.47}], "agreement": {"margin": 0.05, "all methods": {"on_each_member's_sign": {"agree": 2, "disagree": 0}, "on_each_pair's_order": {"agree": 1, "disagree": 0}}, "PBE0-D3(BJ) against ωB97M-V": {"on_each_member's_sign": {"agree": 2, "disagree": 0}, "on_each_pair's_order": {"agree": 1, "disagree": 0}, "mean_difference": 0.045, "mean_absolute_difference_as_percent_of_the_mean_size": 25.9, "mean_absolute_difference_in_changes_between_members_as_percent_of_their_mean_size": 60.4}, "r²SCAN-D4 against ωB97M-V": {"on_each_member's_sign": {"agree": 2, "disagree": 0}, "on_each_pair's_order": {"agree": 1, "disagree": 0}, "mean_difference": 0.02, "mean_absolute_difference_as_percent_of_the_mean_size": 35.7, "mean_absolute_difference_in_changes_between_members_as_percent_of_their_mean_size": 83.3}, "B2GP-PLYP-D3(BJ) against ωB97M-V": {"on_each_member's_sign": {"agree": 2, "disagree": 0}, "on_each_pair's_order": {"agree": 1, "disagree": 0}, "mean_difference": 0.025, "mean_absolute_difference_as_percent_of_the_mean_size": 13.4, "mean_absolute_difference_in_changes_between_members_as_percent_of_their_mean_size": 31.2}, "CCSD(T) against ωB97M-V": {"on_each_member's_sign": {"agree": 2, "disagree": 0}, "on_each_pair's_order": {"agree": 1, "disagree": 0}, "mean_difference": 0.145, "mean_absolute_difference_as_percent_of_the_mean_size": 25.9, "mean_absolute_difference_in_changes_between_members_as_percent_of_their_mean_size": 2.1}}}, {"quantity": "the peak of the total cross section for ionisation by electrons, in Å²", "methods_and_checks": ["The binary-encounter-Bethe (BEB) model, on PySCF's Hartree–Fock orbitals with its threshold moved to DFT's ionisation energy, or on G₀W₀'s levels from ωB97X-D3(BJ). Both have core potentials beyond Ne. On 1 measured peak cross section of a transition metal's compound, BEB on Hartree–Fock's levels is off by 0.30 Å² (2.0%), but that is too few to judge."], "members": [{"member": "Y(OMe)", "BEB on Hartree–Fock's levels": 10.3, "BEB on G₀W₀'s levels": 11.4}, {"member": "Y(OMe)2", "BEB on Hartree–Fock's levels": 13.6, "BEB on G₀W₀'s levels": 15.6}, {"member": "Y(OMe)3", "BEB on Hartree–Fock's levels": 17.7, "BEB on G₀W₀'s levels": 20.0}], "agreement": {"BEB on G₀W₀'s levels against BEB on Hartree–Fock's levels": {"on_each_member's_sign": {"agree": 3, "disagree": 0}, "on_each_pair's_order": {"agree": 3, "disagree": 0}, "mean_difference": 1.8, "mean_absolute_difference_as_percent_of_the_mean_size": 13.0, "mean_absolute_difference_in_changes_between_members_as_percent_of_their_mean_size": 16.2}}}, {"quantity": "the mean static electronic polarisability, in Å³", "methods_and_checks": ["ωB97M-V without its VV10 term, in PySCF, with all electrons in x2c-TZVPPall and diffuse functions. The polarisability is the electronic part alone, from the dipole in small static fields. The check that follows covers only the members that are marked as within it. On 16 measured polarisabilities (of hydrides, halides, three metallocenes and OsO4), ωB97M-V is off by a mean of 0.31 Å³ (3.6%), which passes the limit of 6% that was set beforehand, as do its trends."], "members": [{"member": "Y(OMe)", "ωB97M-V": 22.1}, {"member": "Y(OMe)2", "ωB97M-V": 21.9}, {"member": "Y(OMe)3", "ωB97M-V": 13.6}]}]}